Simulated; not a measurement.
{"formula": "Rb4CaCd3Cl12", "space_group": "Im-3m", "property": "Bader charges", "method": {"name": "r²SCAN+rVV10, with Bader's analysis of the density", "program": "our DFT code", "known_error": "In our tests on over 100 crystals, our DFT code's and VASP's mean charges of an element differed by 0.01 e in the median, and by about 0.3 e at most, in perchlorates, where our DFT code's match a calculation with all the electrons."}, "notes": ["A Bader charge is not an oxidation state: in a salt it's usually smaller, and in an alloy it also counts how the atoms share the space.", "Our own script averages the atoms' charges, and gives any maximum of the density on a bond between two like atoms of a non-metal or metalloid to those atoms.", "The remaining notes are on the crystal's structure and ground state.", "The gap of a halide in r²SCAN+rVV10 is typically 25 to 35% too narrow, by our tests."], "values": {"mean_charges_e": {"Rb": 0.9, "Ca": 1.57, "Cd": 1.24, "Cl": -0.74}, "mean_basin_volumes_Å3": {"Rb": 30.1, "Ca": 12.3, "Cd": 15.1, "Cl": 32.4}}, "structure": {"cell": {"a": 10.427}, "sites": [["Rb", "8c", 0.25, 0.25, 0.25], ["Ca", "2a", 0, 0, 0], ["Cd", "6b", 0, 0.5, 0.5], ["Cl", "12d", 0.25, 0, 0.5], ["Cl", "12e", 0.2541, 0, 0]], "relaxed_in": "r²SCAN+rVV10", "starting_structure": "a calculated one from the Alexandria database"}, "ground_state": {"method": "r²SCAN+rVV10", "program": "our DFT code", "energy_above_hull_meV_per_atom": 24, "magnetic_order": "none"}, "run_times": {"this_property": ["Our DFT code, r²SCAN+rVV10 single point with Bader charges (20 atoms, 4×4×4 k-mesh): 41 s on 4 vCPUs (Intel Xeon)."]}}